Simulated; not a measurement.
{"formula": "Sc3FeZn2", "space_group": "P4/mmm", "property": "electric field gradients and quadrupole couplings", "method": {"name": "r²SCAN", "program": "dft", "known_error": "In our tests on 74 crystals, none a known magnet or with a U, 83 quadrupole couplings lay typically 10% from the measured ones, but small ones can be far off, and in four salts with nearly degenerate d orbitals Fe's Mössbauer splittings were mostly 1.6 to 3 times too large."}, "notes": ["The gradients are for atoms at rest. Vzz is the tensor's principal value of largest size. A coupling is the size of eQVzz/h, for the isotope's tabulated quadrupole moment Q (Stone, IAEA, INDC(NDS)-0833, 2021). A site's number counts its element's sites in the structure's order.", "The gradients are those of the magnetic state, whose order, uneven filling of the orbitals or slight distortion can give a site a gradient or an asymmetry that the structure's symmetry forbids. Where it makes a site's atoms differ, the largest is given. An NQR line leaves out the hyperfine field of that order, which would split it.", "The remaining notes are on the crystal's structure and ground state.", "r²SCAN puts the magnetic metals Cr, Fe and Co too low in energy beside many of their compounds, so one that has been made can seem unstable, most of all where that element is among its competing phases.", "r²SCAN can give a metal moments that are too large, or that the real one lacks, and can choose the wrong order."], "caution": "Some of these results are doubtful; see the notes after them.", "values": {"sites": {"Sc1": {"Vzz_1e21_V_per_m2": -0.44, "asymmetry": 0.0, "Vzz_axis": "along c", "isotope": "45Sc", "quadrupole_coupling_size_MHz": 2.33, "highest_NQR_line_MHz": 0.499}, "Sc2": {"Vzz_1e21_V_per_m2": 0.22, "asymmetry": 0.0, "Vzz_axis": "along c (towards a neighbouring Sc)", "isotope": "45Sc", "quadrupole_coupling_size_MHz": 1.15, "highest_NQR_line_MHz": 0.245}, "Fe": {"Vzz_1e21_V_per_m2": 1.07, "asymmetry": 0.0}, "Zn": {"Vzz_1e21_V_per_m2": -1.04, "asymmetry": 0.0, "isotope": "67Zn", "quadrupole_coupling_size_MHz": 3.08, "highest_NQR_line_MHz": 0.923}}}, "structure": {"cell": {"a": 3.271, "c": 10.034}, "sites": [["Sc", "1a", 0, 0, 0], ["Sc", "2g", 0, 0, 0.3452], ["Fe", "1d", 0.5, 0.5, 0.5], ["Zn", "2h", 0.5, 0.5, 0.1719]], "relaxed_in": "r²SCAN", "starting_structure": "a calculated one from the Alexandria database"}, "ground_state": {"method": "r²SCAN", "program": "dft", "energy_above_hull_meV_per_atom": 67, "magnetic_order": "ferromagnetic", "kind_of_order_is_decided_in_this_method": false}, "notes_on_the_results": {"notes": ["At Fe and Zn, a coarser mesh of k-points may change the gradient by up to a quarter, or by 0.04 × 10²¹ V/m² where it is small.", "The remaining notes are on the crystal's structure and ground state.", "The magnetic order is undecided, since the lowest states are too close to rank with confidence."]}, "run_times": {"this_property": ["r²SCAN single point with electric field gradients, 2 runs (6 atoms, spin-polarised): 29 s (1,800 k-points) and 51 s (3,600 k-points) on 16 vCPUs (AMD EPYC)."]}}